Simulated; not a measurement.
{"formula": "Zr2FeNiSb2", "space_group": "I-42d", "property": "Bader charges", "method": {"name": "r²SCAN, with Bader's analysis of the density", "program": "our DFT code", "known_error": "In our tests on over 100 crystals, our DFT code's and VASP's mean charges of an element differed by 0.01 e in the median, and by about 0.3 e at most, in perchlorates, where our DFT code's match a calculation with all the electrons."}, "notes": ["A Bader charge is not an oxidation state: in a salt it's usually smaller, and in an alloy it also counts how the atoms share the space.", "Our own script averages the atoms' charges, and gives any maximum of the density on a bond between two like atoms of a non-metal or metalloid to those atoms.", "The values leave out spin–orbit coupling."], "caution": "The crystal's structure or ground state is in some doubt; see the notes after the results.", "structure": {"cell": {"a": 6.092, "c": 12.17}, "sites": [["Zr", "8d", 0.246, 0.25, 0.125], ["Fe", "4a", 0, 0, 0], ["Ni", "4b", 0, 0, 0.5], ["Sb", "8d", 0.7548, 0.25, 0.125]], "relaxed_in": "r²SCAN", "starting_structure": "a calculated one from the Open Quantum Materials Database"}, "values": {"mean_charges_e": {"Zr": 1.49, "Fe": -0.81, "Ni": -0.89, "Sb": -0.64}, "mean_basin_volumes_Å3": {"Zr": 14.8, "Fe": 15.6, "Ni": 15.9, "Sb": 25.9}}, "ground_state": {"method": "r²SCAN", "program": "our DFT code", "energy_above_hull_meV_per_atom": 0, "magnetic_order": "none"}, "notes_on_the_results": {"notes": ["The remaining notes are on the crystal's structure and ground state.", "Without spin–orbit coupling, a narrow gap in r²SCAN of a compound of Sb, Te, Hg or Tl can be too wide as well as too narrow."]}, "run_times": {"this_property": ["Our DFT code, r²SCAN single point with Bader charges (12 atoms, 200 k-points): 51 s on 4 vCPUs (AMD EPYC)."]}}